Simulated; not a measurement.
{"formula": "Bi6WO12", "space_group": "R-3", "property": "point defect", "of": {"defect": "W on Bi's site"}, "method": {"name": "r²SCAN+rVV10 supercell at one k-point, searched from several starting structures in PBEsol, relaxed in VASP, given its energies by single points in our DFT code, corrected for its size, and set against HSE06's band edges", "program": "VASP 6.6.1 for the supercells' structures, with our DFT code for their energies, our DFT code for the band edges and the permittivity, and pydefect 0.10.1 for the correction", "known_error": "This sort of defect wasn't checked systematically, but donors' levels deeper than 0.1 eV were 0.4 eV from measured ones on average, and anion vacancies' 0.6 eV; formation energies were 0.5 eV off for Schottky and Frenkel pairs, nearly all in halides, and a like calculation of neutral oxygen vacancies was 0.8 eV off. All those tests but the oxygen vacancies' had VASP's energies for the supercells, and not our DFT code's. The cells weren't relaxed again in our DFT code, which would usually change the energies only slightly."}, "notes": ["Charges from +3 to +1 were calculated, in a supercell of 76 atoms whose images lie 10.4 Å apart. There, at one mean-value k-point, away from Γ, VASP relaxed twelve defect structures with PBEsol, and then, with r²SCAN+rVV10, the best at each charge that the defect held. A relaxation stops, often at its first step in the second functional, once it is predicted to gain under 4 meV more in the first or 8 meV in the second, and that gain is counted. One that runs out of steps may have up to 50 meV left. The size correction (after Kumagai and Oba) uses a static permittivity of 37 to 82 by axis.", "Where W has a partly filled d or f shell, its levels are less sure, since r²SCAN misplaces such a shell.", "Each charge's spin was chosen at a k-point that splits degenerate levels, and in PBEsol unless another came close there, so a higher one may be the true one. Only the nearest neighbours are listed, so longer bonds may be left out. In such a compound of Bi and W, HSE06's gap may be too wide as well as too narrow, and the levels' depths err with it. The edges' error also passes into the formation energies of charged states, and of those with a shallow or localised carrier.", "The remaining notes are on the crystal's structure and ground state.", "Without spin–orbit coupling, a wide gap in r²SCAN+rVV10 of an oxide of Bi is typically within about 10% of the measured edge of absorption.", "With spin–orbit coupling a gap in r²SCAN+rVV10 is usually too narrow, so it needn't be nearer the real one than the gap without."], "caution": "Some of these results are doubtful; see the notes after them.", "values": {"host_band_gap_eV": 3.33, "stable_charges": [3, 1], "further_charges_may_be_stable": true, "transition_levels": [{"charges": "+3/+1", "above_valence_band_eV": 2.16, "below_conduction_band_eV": 1.17}], "formation_energy_with_fermi_level_at_valence_band_top_eV": {"+3": -4.02, "+1": 0.29}, "formation_energy_with_fermi_level_in_mid_gap_eV": 0.96, "growth_for_these_energies": {"favours_the_defect": "most", "chemical_potentials_from_elements_at_0_K_eV": {"W": -3.66, "Bi": 0.0}, "in_equilibrium_with": ["the phases into which the crystal would decompose, in its place", "elemental Bi", "solid Bi₂O₃ from the Materials Project", "solid Bi₂WO₆ from the Materials Project"]}, "opposite_growth": {"chemical_potentials_from_elements_at_0_K_eV": {"W": -7.09, "Bi": -1.72}, "in_equilibrium_with": ["the phases into which the crystal would decompose, in its place", "O₂ gas at 1000 K and 1 bar", "solid Bi₂O₃ from the Materials Project", "solid Bi₂WO₆ from the Materials Project"], "adds_to_formation_energy_eV": 1.71}}, "structure": {"cell": {"a": 10.357, "c": 9.315}, "sites": [["Bi", "18f", 0.0474, 0.2407, 0.6582], ["W", "3a", 0, 0, 0], ["O", "18f", 0.0423, 0.1704, 0.8835], ["O", "18f", 0.0398, 0.2012, 0.3869]], "relaxed_in": "r²SCAN+rVV10", "starting_structure": "a calculated one from the Alexandria database"}, "ground_state": {"method": "r²SCAN+rVV10", "program": "our DFT code", "energy_above_hull_meV_per_atom": 16, "magnetic_order": "none"}, "notes_on_the_results": {"notes": ["Aligned by the mean electrostatic potential, HSE06's valence-band top lies 0.45 eV below r²SCAN+rVV10's, and its conduction-band bottom 0.33 eV above r²SCAN+rVV10's, whose gap is 2.54 eV with the supercell's settings. These values leave out spin–orbit coupling, which narrows the ground state's gap by 0.53 eV. Unless it is said below, a deep level stays put while those edges move, so its depth changes by that edge's shift.", "The formation energies and levels are from single points in our DFT code with r²SCAN+rVV10, at the same k-point, on the structures that VASP relaxed: the perfect cell's and the defect's at charges of +3, +2 and +1, and also as the trapped electron distorts it. The elements' energies are our DFT code's too, as the chemical potentials are. The structures, the spins, the orbitals that decide which states count, the band masses and the relaxation that follows a capture are VASP's. So are r²SCAN's own gap and band edges above.", "The level (+3/+1) takes more than one electron at once (negative U), and there the charge +2 lies 0.44 eV higher with its electron self-trapped (and its self-interaction taken out). It isn't known whether the defect can turn negative.", "At a charge of +3, it has 5 O at 1.80 to 2.43 Å, where Bi had 4 O at 2.16 to 2.56 Å, and 2 O atoms have moved 1.1 to 1.2 Å towards the defect's site. At a charge of +1, it has 5 O at 1.79 to 1.99 Å, where Bi had 4 O at 2.16 to 2.56 Å (of which 1 O is now 3.31 Å away), and lies 0.4 Å off the site, and 3 O atoms have moved 0.9 to 1.1 Å off their sites.", "These energies put the crystal 16 meV per atom above its competing phases of other formulas, which is within the functional's error, so it is taken as level with them, which narrows the chemical potentials' range or fixes them.", "The following capture's numbers are only for information, and aren't settled, since one of its two states is never stable. At a charge of +2 the defect can capture a hole from the valence-band top, which frees 2.60 eV. The atoms then move, by 2.6 amu^½ Å in mass-weighted distance, and give 0.67 eV to phonons, so the emission peaks at 1.92 eV. Of that relaxation, 0.23 eV is the correction for the cell's size, mostly for the ions' polarisation beyond it. The motion and its forces are only those within the cell. By the forces that set off that motion, the phonons' mean energy is 72 meV, and so the Huang–Rhys factor is 9.3. That makes the band 0.52 eV wide at half its height in the cold, and 0.55 eV at 300 K. The two states' parabolas cross 1.4 eV up, which is the classical barrier to capture without light. Any error in HSE06's gap passes into these energies. This capture is at the level (+3/+2), 2.60 eV above the valence-band top and 0.72 eV below the conduction-band bottom. That isn't among the levels above, since the state at a charge of +2 misses being stable by 0.44 eV where it comes nearest. In that state the electron traps itself. 67% of its orbital is on one W, with 8% on one O nearby. The W's 6 bonds to O, of 1.80 to 2.43 Å, lengthen by between 0.00 and 0.09 Å. Farther out, one O at 4.69 Å moves most, by 0.18 Å.", "These further numbers aren't settled. With a calculated band mass of 0.86 free-electron masses, a hydrogen-like model would bind the electron at a charge of 0 by under 0.01 eV.", "No charge more negative than +1 was calculated. The defect may rearrange again to take more carriers, so which of those are stable isn't known.", "These numbers aren't settled, and are only for information. With the Fermi level at the valence-band top, the formation energy came out at 3.61 eV or less at a charge of 0. A bound isn't a run's energy, but that of the next charge with a weakly bound carrier added.", "With the Fermi level at the valence-band top, the formation energy is −1.42 eV at a charge of +2. By these runs that charge is never stable.", "O₂ is taken as no richer than at 1000 K and 1 bar, and all else is at 0 K. With the Fermi level less than 1.34 eV above the valence-band top its energy is below zero, so it would form until it had pushed the Fermi level back."]}, "run_times": {"this_property": ["Our DFT code, r²SCAN single point, 2 runs (19 atoms): 6 s (54 k-points) and 16 s (162 k-points) on 4 vCPUs (Intel Xeon 6975P-C).", "Our DFT code, r²SCAN single point with band energies, 3 runs (19 atoms): from 12 s (54 k-points, bands at 40 k-points) to 15 s (54 k-points, bands at 47 k-points) on 4 vCPUs, summing to 39 s.", "Our DFT code, HSE06 single point with band energies (19 atoms, 54 k-points, bands at 3 k-points): 2.0 min on 16 vCPUs (AMD EPYC).", "Our DFT code, r²SCAN DFPT Γ-point phonons, permittivity and Born charges with their ground state (19 atoms, 4×4×4 k-mesh, further k-points of its own for the field's response): 67 s on 16 vCPUs (AMD EPYC).", "pydefect, finite-size charge corrections, 27 runs: 2 to 10 s each on 4 vCPUs, summing to 1.9 min.", "Our DFT code, r²SCAN+rVV10 single point, 5 runs (76 atoms, 1 k-point): from 54 s to 2.4 min (spin-polarised, charged cell) on 4 vCPUs (Intel Xeon), summing to 6.7 min.", "Our DFT code, r²SCAN+rVV10 single point with band energies, 2 runs (19 atoms, 80 k-points): 26 s (bands at 4 k-points) and 39 s (bands at 14 k-points) on 4 vCPUs (Intel Xeon).", "Its runs, timed or not, include those on the perfect crystal, and any on an element, but not those behind its hull of competing phases."]}}